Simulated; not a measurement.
{"series": "Scattering at the faces of Rh (fcc), with one adsorbed Ru in the cell", "what_changes": "the face", "about": "These values are gathered from the members' own records, and the series may have further members that aren't given here. A pair of members is compared in the methods that have both. The methods disagree on it if two put it in opposite orders, each by more than any stated margin, and it's otherwise too close to tell if one is within that margin. Signs are counted likewise. A percentage is null where the mean size is within the margin. Agreement between methods doesn't show that they're right.", "quantities": [{"quantity": "the defect's cross-section, in Å²", "methods_and_checks": ["Plane-wave PAW DFT in the DFT code gave the probabilities with which the face reflects each Bloch state at the Fermi level of a half-infinite crystal into each other one. Boltzmann's equation then gave what that costs a current along the face, with the crystal's own band velocities and one mean free path for all states. Nothing is fitted. Structures were relaxed in r²SCAN (with rVV10 under a sheet), in cells about 1 nm wide, but for steps and ordered layers. A learned potential first relaxed any defects and roughness, and annealed or melted any cover that was laid at random, which may have ordered. All methods share those structures. Faces and their endings were chosen by their geometry, and not by their energies. drift_lost is 0 for a face that keeps every electron's velocity along it, and 1 for a diffuse one, and it passes 1 where electrons are turned back. One minus it is the specularity that gives a thick film the same resistivity under Fuchs' boundary condition on this crystal's own Fermi surface. That isn't the one that the free-electron formula would fit, nor the share that keeps its wavevector. The added resistivity times the thickness is for one such face on a film that is much thicker than the mean free path, and doesn't depend on that path. Both are means over the current's directions in the face, unless one is named. A point defect's cross-section is the rise in drift_lost over the flat bare face's, times the area for each defect. The atoms are frozen. Left out are roughness on scales beyond the cell, any conduction by surface states or by a covering layer itself, collisions while an electron lingers at the face, and a thin film's own quantised bands. This method missed its lab check. The main method differed from 14 measured rises in resistivity of thin single-crystal films, of 6 elemental metals, by a factor of 1.8 on average (all too low), with a guessed roughness or cover and the other face diffuse. In the one magnet it was over fourfold too low. It differed from 12 measured effects of covering or roughening a face by a factor of 2.0 on average, and on differences between one metal's covers did hardly better than predicting none. Nearly all of those measurements are from one laboratory. No compound has a firm check. Earlier calculations of scattering at faces missed too. For adsorbates in eight small cells, a cutoff of 570 eV, a thicker slab and a denser self-consistent mesh each moved drift_lost by at most 1.5%, four times the summed k-points by at most 3% (but one bare face's by 7%), and a deeper and finer relaxation by at most 6%. Cells 1.5 times as wide moved it by at most 3% for four rough faces and by +13% for an oxidised one, and raised four lone adsorbates' cross-sections by 0 to 23%. A smearing of 0.2 eV can itself change a face's reflections. Quantum wave packets, in tight-binding models fitted to DFT, were run on wide unrelaxed films 4 to 10 nm thick, with a lifetime of 15 fs. Their rise over the bulk's resistivity was the following multiple of this model's for the same finite film: 1.07 to 1.4 for rough Cu(111) and Cu(100), 1.4 to 1.6 for rough Rh(111), 1.6 to 2.4 for rough Mo(100), 0.8 to 0.9 for flat Cu(111), 1.2 to 1.3 for flat Rh(111), and 1.6 to 1.9 for flat Mo(100). On flat Cu(100) they gave a rise of 2 to 4%, where this model gives under 0.5%."], "members": [{"member": "Rh(111)", "note": "It has one in each 100 Å².", "r²SCAN": 21.1, "PBEsol": 20.9, "LAK": 21.5}, {"member": "Rh(100)", "note": "It has one in each 116 Å². Its own record has a doubt.", "r²SCAN": 27.7, "PBEsol": 29.1, "LAK": 26.6}], "agreement": {"margin": 1.5, "all methods": {"on_each_member's_sign": {"agree": 2, "disagree": 0}, "on_each_pair's_order": {"agree": 1, "disagree": 0}}, "PBEsol against r²SCAN": {"on_each_member's_sign": {"agree": 2, "disagree": 0}, "on_each_pair's_order": {"agree": 1, "disagree": 0}, "mean_difference": 0.6, "mean_absolute_difference_as_percent_of_the_mean_size": 3.3, "mean_absolute_difference_in_changes_between_members_as_percent_of_their_mean_size": 24.2}, "LAK against r²SCAN": {"on_each_member's_sign": {"agree": 2, "disagree": 0}, "on_each_pair's_order": {"agree": 1, "disagree": 0}, "mean_difference": -0.35, "mean_absolute_difference_as_percent_of_the_mean_size": 3.1, "mean_absolute_difference_in_changes_between_members_as_percent_of_their_mean_size": 22.7}}}, {"quantity": "the rise in resistivity times thickness for one defect on each nm², in µΩ cm nm", "methods_and_checks": ["Plane-wave PAW DFT in the DFT code gave the probabilities with which the face reflects each Bloch state at the Fermi level of a half-infinite crystal into each other one. Boltzmann's equation then gave what that costs a current along the face, with the crystal's own band velocities and one mean free path for all states. Nothing is fitted. Structures were relaxed in r²SCAN (with rVV10 under a sheet), in cells about 1 nm wide, but for steps and ordered layers. A learned potential first relaxed any defects and roughness, and annealed or melted any cover that was laid at random, which may have ordered. All methods share those structures. Faces and their endings were chosen by their geometry, and not by their energies. drift_lost is 0 for a face that keeps every electron's velocity along it, and 1 for a diffuse one, and it passes 1 where electrons are turned back. One minus it is the specularity that gives a thick film the same resistivity under Fuchs' boundary condition on this crystal's own Fermi surface. That isn't the one that the free-electron formula would fit, nor the share that keeps its wavevector. The added resistivity times the thickness is for one such face on a film that is much thicker than the mean free path, and doesn't depend on that path. Both are means over the current's directions in the face, unless one is named. A point defect's cross-section is the rise in drift_lost over the flat bare face's, times the area for each defect. The atoms are frozen. Left out are roughness on scales beyond the cell, any conduction by surface states or by a covering layer itself, collisions while an electron lingers at the face, and a thin film's own quantised bands. This method missed its lab check. The main method differed from 14 measured rises in resistivity of thin single-crystal films, of 6 elemental metals, by a factor of 1.8 on average (all too low), with a guessed roughness or cover and the other face diffuse. In the one magnet it was over fourfold too low. It differed from 12 measured effects of covering or roughening a face by a factor of 2.0 on average, and on differences between one metal's covers did hardly better than predicting none. Nearly all of those measurements are from one laboratory. No compound has a firm check. Earlier calculations of scattering at faces missed too. For adsorbates in eight small cells, a cutoff of 570 eV, a thicker slab and a denser self-consistent mesh each moved drift_lost by at most 1.5%, four times the summed k-points by at most 3% (but one bare face's by 7%), and a deeper and finer relaxation by at most 6%. Cells 1.5 times as wide moved it by at most 3% for four rough faces and by +13% for an oxidised one, and raised four lone adsorbates' cross-sections by 0 to 23%. A smearing of 0.2 eV can itself change a face's reflections. Quantum wave packets, in tight-binding models fitted to DFT, were run on wide unrelaxed films 4 to 10 nm thick, with a lifetime of 15 fs. Their rise over the bulk's resistivity was the following multiple of this model's for the same finite film: 1.07 to 1.4 for rough Cu(111) and Cu(100), 1.4 to 1.6 for rough Rh(111), 1.6 to 2.4 for rough Mo(100), 0.8 to 0.9 for flat Cu(111), 1.2 to 1.3 for flat Rh(111), and 1.6 to 1.9 for flat Mo(100). On flat Cu(100) they gave a rise of 2 to 4%, where this model gives under 0.5%."], "members": [{"member": "Rh(111)", "note": "It has one in each 100 Å².", "r²SCAN": 1.09, "PBEsol": 1.09, "LAK": 1.11}, {"member": "Rh(100)", "note": "It has one in each 116 Å². Its own record has a doubt.", "r²SCAN": 1.84, "PBEsol": 1.95, "LAK": 1.76}], "agreement": {"margin": 0.2, "all methods": {"on_each_member's_sign": {"agree": 2, "disagree": 0}, "on_each_pair's_order": {"agree": 1, "disagree": 0}}, "PBEsol against r²SCAN": {"on_each_member's_sign": {"agree": 2, "disagree": 0}, "on_each_pair's_order": {"agree": 1, "disagree": 0}, "mean_difference": 0.055, "mean_absolute_difference_as_percent_of_the_mean_size": 3.8, "mean_absolute_difference_in_changes_between_members_as_percent_of_their_mean_size": 14.7}, "LAK against r²SCAN": {"on_each_member's_sign": {"agree": 2, "disagree": 0}, "on_each_pair's_order": {"agree": 1, "disagree": 0}, "mean_difference": -0.03, "mean_absolute_difference_as_percent_of_the_mean_size": 3.4, "mean_absolute_difference_in_changes_between_members_as_percent_of_their_mean_size": 13.3}}}]}